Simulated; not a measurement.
{"formula": "Pd2Ag2Au7", "space_group": "Immm", "property": "Mössbauer parameters", "of": {"nucleus": "197Au"}, "method": {"name": "r²SCAN", "program": "dft", "known_error": "Those of linear gold(I) were 11 to 38% too small, and those of square-planar gold(III) up to 1.9 mm/s off, most of all where the measured one is near zero."}, "notes": ["Spin–orbit coupling is left out, which can move the gradients at and beside Au. In our tests it moved some heavy elements' by next to nothing, and Bi's in Bi₂Se₃ by over half."], "caution": "Some of these results are doubtful; see the notes after them.", "structure": {"cell": {"a": 3.985, "b": 8.296, "c": 11.886}, "sites": [["Pd", "4g", 0, 0.2406, 0], ["Ag", "4i", 0, 0, 0.1732], ["Au", "2b", 0, 0.5, 0.5], ["Au", "4j", 0.5, 0, 0.3579], ["Au", "8l", 0, 0.2461, 0.3365]], "relaxed_in": "r²SCAN", "starting_structure": "a calculated one from the Alexandria database"}, "values": {"sites": {"Au1": {"isomer_shift_mm_per_s": null, "quadrupole_splitting_mm_per_s": 0.94, "Vzz_1e21_V_per_m2": 8.05, "asymmetry": 0.8, "Vzz_axis": "along c"}, "Au2": {"isomer_shift_mm_per_s": null, "quadrupole_splitting_mm_per_s": -1.05, "Vzz_1e21_V_per_m2": -9.85, "asymmetry": 0.15, "Vzz_axis": "along b"}, "Au3": {"isomer_shift_mm_per_s": null, "quadrupole_splitting_mm_per_s": 0.92, "Vzz_1e21_V_per_m2": 8.57, "asymmetry": 0.32, "Vzz_axis": "at 76° to its shortest bond (to Pd)"}}}, "ground_state": {"method": "r²SCAN", "program": "dft", "energy_above_hull_meV_per_atom": 77, "magnetic_order": "none"}, "notes_on_the_results": {"notes": ["The parameters are for atoms at rest. Velocities are for the γ ray of 77.3 keV. The splitting has the sign of eQVzz, for the ground level's tabulated quadrupole moment Q of +547 mb (Stone, IAEA, INDC(NDS)-0833, 2021). A site's number counts its element's sites in the structure's order.", "At Au1 the isomer shift comes out as +0.62 mm/s.", "At Au1, a coarser mesh of k-points changes the quadrupole splitting by 0.05 mm/s.", "At Au2 the isomer shift comes out as +0.57 mm/s.", "At Au3 the isomer shift comes out as +0.42 mm/s.", "At Au3, a coarser mesh of k-points changes the quadrupole splitting by 0.06 mm/s.", "By Löwdin's projections in the DFT code, Au1's d orbitals hold 9.78 electrons, and dxy + dx²−y² − (dxz + dyz)/2 − dz² is 0.00, with z along the axis of Vzz; Au2's d orbitals hold 9.79 electrons, and dxy + dx²−y² − (dxz + dyz)/2 − dz² is +0.03, with z along the axis of Vzz; Au3's d orbitals hold 9.78 electrons, and dxy + dx²−y² − (dxz + dyz)/2 − dz² is −0.02, with z along the axis of Vzz. These counts move charge from anions to cations, so they compare only between sites with like neighbours, and to about 0.03 electron. A positive imbalance makes Vzz more positive, but uneven p orbitals, which aren't counted, often outweigh it.", "The isomer shift is against a source in Pt, from the density at the nucleus by a straight line that is fitted to the measured shifts of 12 sites. It misses those by nearly a fifth of their range, so the shift isn't given as a value."]}, "run_times": {"this_property": ["r²SCAN single point with electric field gradients (11 atoms, 1,080 k-points): 2.8 min on 4 vCPUs (Intel Xeon).", "r²SCAN single point with electric field gradients on a coarser k-mesh as a check (11 atoms, 432 k-points): 77 s on 4 vCPUs (Intel Xeon).", "r²SCAN single point (11 atoms, 432 k-points): 78 s on 4 vCPUs (Intel Xeon).", "Together these used 21 vCPU-minutes."]}}